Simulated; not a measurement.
{"formula": "NbV2Rh3", "space_group": "P4/mmm", "property": "altermagnetism and spin splitting", "method": {"name": "r²SCAN", "program": "dft", "known_error": "Its classing of a given order agreed with a second analysis for all 137 antiferromagnets in our tests, so it is as sure as the calculated order and structure."}, "notes": ["The remaining notes are on the crystal's structure and ground state.", "r²SCAN can give a metal moments that are too large, or that the real one lacks, and can choose the wrong order."], "structure": {"cell": {"a": 2.795, "c": 10.97}, "sites": [["Nb", "1a", 0, 0, 0], ["V", "2g", 0, 0, 0.338], ["Rh", "1d", 0.5, 0.5, 0.5], ["Rh", "2h", 0.5, 0.5, 0.1853]], "relaxed_in": "r²SCAN", "starting_structure": "a calculated one from the Alexandria database"}, "values": {"is_altermagnet": false, "largest_spin_moment_within_a_sphere_μB": 1.03}, "ground_state": {"method": "r²SCAN", "program": "dft", "energy_above_hull_meV_per_atom": 43, "magnetic_order": "antiferromagnetic"}, "notes_on_the_results": {"notes": ["In the calculated order, spins are parallel out to 2.80 Å, and opposed in all of the V–V pairs at 3.55 Å and in none at 3.95 Å. The real crystal's pattern can be another.", "It isn't an altermagnet, since a translation takes one spin's atoms to the other's, which makes the two spins' bands the same at every k-point. None of the orders that were searched is one."]}}